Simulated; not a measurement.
{"formula": "YFeGe2O7", "space_group": "C2/m", "property": "relaxed structure and formation energy", "method": {"name": "r²SCAN+U (U = 2.5 eV on Fe)", "program": "dft", "known_error": "On oxides and halides with a U in our tests, it missed measured formation enthalpies by 0.03 eV per atom and volumes by 1% on average. Its competing phases and elements may have used any of our builds. Put on one zero, their energies agreed within 0.13 meV per atom in nine of ten, but about one magnetic run in fifty ended in another state."}, "notes": ["A learned potential took the relaxation's first steps, and DFT finished it. No distortion of lower symmetry was looked for, except any that an order of spins or orbitals brings, so the crystal may be unstable against one.", "The hull is built from a list of measured and predicted phases of these elements, in the same method. Most of those were relaxed by a learned potential and then loosely by DFT, which in a few left the potential's cell as it was.", "The energies of the metals with a U, and of O₂, F₂ and Cl₂, each have a shift that is fitted to measured formation enthalpies.", "A label such as Ge1 counts that element's sites, in the structure's order.", "Our list of phases has no other structure of this formula, so none was compared.", "The relaxed crystal is itself among the listed phases, one from the Materials Project.", "Its gap is called direct or indirect in the zone of the magnetic cell, which is twice as large as the crystal's primitive cell and folds its bands.", "In our tests on oxides, the gap in r²SCAN with a U missed measured ones by 0.5 eV on average, and was about as often too wide as too narrow.", "r²SCAN+U can choose the wrong magnetic order, or give one to a crystal that really has none."], "values": {"formation_energy_eV_per_atom": -2.359, "energy_above_hull_meV_per_atom": 24, "band_gap_eV": 3.06, "gap_is_direct": false, "least_direct_gap_eV": 3.08, "density_g_per_cm3": 4.9, "volume_Å3_per_atom": 12.39, "magnetic_order": "antiferromagnetic", "kind_of_order_is_decided_in_this_method": true, "net_moment_μB_per_formula_unit": 0.0, "dimensions_of_bonding": 3, "is_polar": false, "nearest_neighbours_Å": {"Ge–O": 1.72, "Fe–O": 1.98, "Y–O": 2.22}, "neighbours": {"Y": "8 O (6 at 2.22 to 2.43 and 2 at 3.04 Å)", "Fe": "6 O (2 at 1.98, 2 at 2.00 and 2 at 2.14 Å) [FeO₆ octahedron, angles 77 to 108°]", "Ge1": "4 O (2 at 1.76, 1 at 1.77 and 1 at 1.78 Å) [GeO₄ tetrahedron, angles 97 to 114°]", "Ge2": "5 O (4 at 1.72 to 1.81 and 1 at 2.39 Å)", "O1": "1 Ge at 1.72 Å and 2 Y at 2.23 Å", "O2": "2 Ge at 1.78 and 1.81 Å (144° apart) and 2 Y at 3.04 Å", "O3": "2 Ge at 1.77 and 2.39 Å and 2 Fe at 2.14 Å", "O4 and O5": "1 Ge at 1.75 to 1.76 Å, 1 Fe at 1.98 to 2.00 Å (Ge–O–Fe 116 to 135°) and 1 Y at 2.22 to 2.43 Å"}, "shortest_distances_of_other_pairs_Å": {"Fe–Ge": 3.16, "Fe–Fe": 3.35, "Ge–Ge": 3.41, "Y–Ge": 3.44, "Y–Fe": 3.45, "Y–Y": 3.6}, "lowest_mixture_of_other_formulas": [{"formula": "Y2Ge2O7", "space_group": "Fd-3m", "share_of_atoms": 0.5, "formation_energy_eV_per_atom": -2.948, "structure_is_from": "the Materials Project"}, {"formula": "GeO2", "space_group": "P4_2/mnm", "share_of_atoms": 0.273, "formation_energy_eV_per_atom": -1.917, "structure_is_from": "the Materials Project"}, {"formula": "Fe2O3", "space_group": "R-3c", "share_of_atoms": 0.227, "formation_energy_eV_per_atom": -1.703, "structure_is_from": "the Materials Project"}], "energy_above_that_mixture_meV_per_atom": 24}, "measured": ["Measured on YFeGe2O7 (P21/m): volume 12.26 Å³/atom (diffraction)."], "structure": {"cell": {"a": 10.771, "b": 8.51, "c": 6.712, "beta": 117.62}, "sites": [["Y", "4g", 0, 0.2113, 0], ["Fe", "4h", 0, 0.3034, 0.5], ["Ge", "4i", 0.2208, 0, 0.5158], ["Ge", "4i", 0.3004, 0, 0.0705], ["O", "4i", 0.1302, 0, 0.0296], ["O", "4i", 0.3163, 0, 0.814], ["O", "4i", 0.3674, 0, 0.4641], ["O", "8j", 0.1121, 0.3218, 0.8298], ["O", "8j", 0.1123, 0.1651, 0.4034]], "relaxed_in": "r²SCAN+U (U = 2.5 eV on Fe)", "before_relaxation": {"source": "a calculated one from the Materials Project", "space_group": "C2/m", "cell": {"a": 10.853, "b": 8.696, "c": 6.726, "beta": 117.04}, "sites": [["Y", "4g", 0, 0.2069, 0], ["Fe", "4h", 0, 0.3037, 0.5], ["Ge", "4i", 0.2191, 0, 0.5169], ["Ge", "4i", 0.3032, 0, 0.0765], ["O", "4i", 0.1317, 0, 0.0311], ["O", "4i", 0.3165, 0, 0.8142], ["O", "4i", 0.3654, 0, 0.4589], ["O", "8j", 0.1092, 0.3229, 0.829], ["O", "8j", 0.1115, 0.1639, 0.4033]]}}, "notes_on_the_results": {"notes": ["Through its 8 O, Y shares edges with 2 Y, 2 Fe and 2 Ge, and corners with 6 Ge. Through its 6 O, Fe shares edges with 2 Y, 1 Fe and 2 Ge, and corners with 4 Ge. Through its 4 O, Ge1 shares corners with 4 Y, 4 Fe and 2 Ge (Ge–O–Ge 112 to 144°). Through its 5 O, Ge2 shares edges with 2 Y and 2 Fe, and corners with 2 Y and 2 Ge (Ge–O–Ge 112 to 144°).", "The formation energy is relative to hcp Y (ferromagnetic in r²SCAN, unlike the real metal; the moments lower that metal by about 40 meV per Y atom), Fe's fitted energy, diamond Ge and O₂'s fitted energy.", "Occupations of the d shells' natural orbitals, out of 1 for each spin, with U = 2.5 eV on Fe: Fe, majority 1.00 × 3, 0.99 × 2 and minority 0.25, 0.23, 0.09, 0.08 × 2."]}, "run_times": {"relaxation_and_ground_state": ["The learned potential PET-OMat, first guess at the structure, which DFT may not use (22 atoms): 8 s on 4 vCPUs (AMD EPYC).", "r²SCAN+U single point, 17 runs: from 6 s (22 atoms, 24 k-points, light settings) to 67 s (44 atoms, 18 k-points, spin-polarised, light settings) on 4 vCPUs, summing to 7.2 min.", "r²SCAN+U single point, 2 runs (spin-polarised): 17 s (44 atoms, 15 k-points, light settings) and 32 s (22 atoms, 144 k-points) on 16 vCPUs (Intel Xeon).", "r²SCAN+U single point, 2 runs (44 atoms, spin-polarised): 4 s (18 k-points, light settings) and 4 s (72 k-points) on one H100 GPU.", "r²SCAN+U relaxation (22 atoms, 36 k-points, spin-polarised, 6 steps): 15 s on 16 vCPUs (Intel Xeon).", "r²SCAN+U single point with band energies, 3 runs (44 atoms, 72 k-points, spin-polarised): from 54 s (bands at 17 k-points) to 92 s (bands at 36 k-points) on 16 vCPUs (Intel Xeon), summing to 3.5 min.", "Together these used 1.7 vCPU-hours and 8 s of an H100."]}}